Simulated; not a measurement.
{"formula": "MgZnAl2", "space_group": "I4/mmm", "property": "optical response and colour of a metal", "method": {"name": "r²SCAN", "program": "dft", "known_error": "In our tests on 21 metals, its reflectance near 633 nm missed the measured one by 4 percentage points in the median, but by 19 to 28 in copper, TiN and AuAl₂, and in an earlier test by 38 in VN."}, "notes": ["The spectrum is that of independent particles, without local fields or spin–orbit coupling. The free electrons' damping isn't calculated, but taken as 0.1 eV. The transitions between bands are smeared by 0.1 eV, and their lifetimes, which would smooth peaks and dips, are left out.", "A reflectance is a flat surface's at normal incidence, and the colour is that of its mirror reflection in daylight. They and ε are means over polarisations. The film is free-standing and has that mean ε, and the sunlight is AM1.5G. The sphere is far smaller than the wavelength, and a value for a range is a mean over photon energy. The dip is the lowest clear local minimum from 390 to 750 nm, and its place is only rough.", "The lowest plasmon is taken as the first energy at which ε₁ rises through zero with an ε₂ under 2, or under 5 if that zero is sharp. The strongest peak of energy loss can lie far higher. Over 8 eV ε₁ often grazes zero, so the plasmon can be many eV wide, and another zero could have counted. Its energy hasn't been tested against measurement."], "structure": {"cell": {"a": 4.022, "c": 8.423}, "sites": [["Mg", "2a", 0, 0, 0], ["Zn", "2b", 0, 0, 0.5], ["Al", "4d", 0, 0.5, 0.25]], "relaxed_in": "r²SCAN", "starting_structure": "a calculated one from the Alexandria database"}, "values": {"unscreened_plasma_energy_of_free_electrons_eV": 9.89, "least_unscreened_plasma_energy_over_polarisations_eV": 9.6, "polarisation_of_plasmon_and_onset": "none, as they are those of the mean ε", "lowest_plasmon_eV": 13.92, "interband_onset_eV": null, "reflectance_percent": {"450 nm": 88, "550 nm": 85, "633 nm": 81, "650 nm": 79}, "permittivity_at_633_nm": {"ε1": -39, "ε2": 44}, "dip_in_reflectance": {"wavelength_nm": 720, "reflectance_percent": 75}, "interband_ε2": {"0.5 eV": 67, "0.75 eV": 67, "1 eV": 40, "1.25 eV": 36, "1.5 eV": 27, "2 eV": 39, "3 eV": 7.1, "5 eV": 1.2}, "plasmonic_quality_−ε1/ε2_at_633_nm": 0.87, "colour_CIELAB": {"L*": 94, "a*": -1, "b*": -2, "C*": 2}, "sunlight_absorbed_by_an_opaque_piece_percent": 14, "daylight_through_a_10_nm_film_percent": 8, "width_of_hyperbolic_range_eV": 0.0, "absorption_of_a_small_sphere_in_water_um2_per_um3": {"400 to 700 nm": 4.1, "700 to 1350 nm": 1.8}, "mean_interband_ε2_from_800_to_2500_nm": 47}, "ground_state": {"method": "r²SCAN", "program": "dft", "energy_above_hull_meV_per_atom": 93, "magnetic_order": "none"}, "notes_on_the_results": {"notes": ["The free electrons' plasma energy is 9.89 eV (10.0 across c and 9.6 along c). With the transitions between bands, the lowest plasmon lies at 13.92 eV, where the mean ε₁ rises through zero and ε₂, with the free electrons' part, is 0.21.", "Up to 8 eV, the mean ε₂ of the transitions between bands has a local peak of 45 at 1.9 eV. It is already over 1 at 0.3 eV, the lowest energy that is looked at, so no onset is given. A clear window, in which it stays under 1 just above the plasmon, is looked for only where the plasmon lies under 5 eV.", "At 633 nm, depending on the polarisation, it reflects 80% across c and 83% along c, a contrast of 3 points.", "Between 0.5 and 5 eV, a small sphere of it in water absorbs with its most prominent peak at 1.66 eV, where its cross-section for each volume is 4.0 μm² per μm³ and ε is −16 + 30i for the polarisation that absorbs most. By 5 eV that cross-section has risen further, to 44. The sphere's plasmon needs ε₁ near −3.5 and a small ε₂."]}, "run_times": {"this_property": ["r²SCAN single point with independent-particle optics (4 atoms, 864 k-points, 37 bands, k·p interpolation between the k-points): 43 s on 4 vCPUs (Intel Xeon)."]}}